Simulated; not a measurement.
{"molecule": "TaCl4(O2CH)", "what": "The cross section and rate for the ionisation of tetrachloro(formato)tantalum by electrons, with its polarisability, in the gas", "formula": "CHCl4O2Ta", "ligands": {"O2CH": "formato"}, "about": "Each species is calculated as one molecule in vacuum, in its lowest form found. Molecules are chosen to fill series, and some have never been made.", "series": ["The ions of TaCl4X, in the gas"], "method": {"structure": "The lowest form found of the neutral, a singlet, from starts that the learned potential OrbMol-v2 proposed. It was relaxed in ωB97X-D3(BJ), in PySCF.", "cross_section": "The binary-encounter-Bethe (BEB) model of Kim and Rudd (Phys. Rev. A 50, 3954), a formula with no fitted constant, on the binding and kinetic energies of Hartree–Fock orbitals from PySCF 2.15.1. Those are in def2-TZVP. The level with the largest share (72%) of the orbital that ωB97X-D3(BJ)'s ion lacks is moved to ωB97M-V's vertical ionisation energy, as is any that lies above that, and the others keep Hartree–Fock's energies, which are often too deep. The rates depend strongly on those levels, so they're rougher than the peak. It's the total over all the ions that a collision gives, but leaves out excitation followed by autoionisation. Orbitals of like energies are listed together. Atoms beyond Ne have that basis uncontracted, and SBKJC core potentials, after Huo and Kim (Chem. Phys. Lett. 319, 576). Ionisation from those cores is left out.", "on_G₀W₀'s_levels": "The same sum, on ωB97X-D3(BJ)'s orbitals in that basis, with their binding energies from PySCF's G₀W₀ (density-fitted, by analytic continuation), and with no level moved. Each estimates a band of the photoelectron spectrum, without spin–orbit coupling, though beyond about 20 eV a real band often breaks up into satellites. Levels that DFT puts deeper than 40 eV only keep DFT's energies, and are marked so. A level's make-up is Löwdin's, in the free atoms' orbitals.", "dipole_and_polarisability": "ωB97M-V without its VV10 term, in PySCF, with all electrons in x2c-TZVPPall and diffuse functions. The polarisability is the electronic part alone, from the dipole in small static fields."}, "checks_against_measurements": ["On 1 measured peak cross section of a transition metal's compound, BEB on Hartree–Fock's levels is off by 0.30 Å² (2.0%), but that is too few to judge. BEB on G₀W₀'s levels is off by 9.7%.", "The rates, and the cross sections away from the peak, aren't checked.", "On 23 measured first photoelectron bands of transition metals' compounds (mostly closed shells), G₀W₀ is off by a mean of 0.25 eV (2.6%) and at most 0.7 eV, which passes the limit of 5% that was set beforehand. Their deeper levels aren't checked.", "On 16 measured polarisabilities (of hydrides, halides, three metallocenes and OsO4), ωB97M-V is off by a mean of 0.31 Å³ (3.6%), which passes the limit of 6% that was set beforehand, as do its trends. It had no case like this one, so this counts as unchecked."], "vertical_ionisation_energy_eV": {"ωB97M-V": 11.33, "PBE0-D3(BJ)": 10.84, "r²SCAN-D4": 10.51, "B2GP-PLYP-D3(BJ)": 11.28}, "Hartree–Fock_orbitals_[binding_eV,kinetic_eV,electrons]": [[12.3, 27.4, 2, "moved to the ionisation energy"], [12.4, 25.7, 2], [12.8, 25.3, 4], [13.3, 25.5, 2], [13.5, 28.4, 2], [14.1, 46.7, 2], [14.5, 22.5, 4], [14.5, 46.9, 2], [14.9, 39.6, 2], [15.4, 34.5, 2], [15.9, 28.6, 2], [15.9, 45.6, 2], [16.5, 35.9, 2], [18.9, 44.9, 2], [20.2, 59.0, 2], [21.1, 55.8, 2], [24.4, 49.8, 2], [29.6, 15.9, 4], [30.3, 15.7, 4], [37.9, 77.8, 2], [41.3, 68.0, 2], [54.0, 46.7, 6], [93.1, 36.3, 2], [311.5, 436.1, 2], [561.3, 794.4, 4]], "BEB_cross_section_Å²": {"12 eV": 0.07, "15 eV": 1.35, "20 eV": 5.57, "30 eV": 11.8, "50 eV": 17.4, "70 eV": 18.8, "100 eV": 18.6, "200 eV": 15.1, "500 eV": 9.01, "1000 eV": 5.5}, "its_peak": {"eV": 80, "Å²": 18.9}, "BEB_rate_coefficient_for_Maxwellian_electrons_m³_per_s": {"kT = 2 eV": {"value": 1.9e-16, "with_the_methods'_highest_and_lowest_ionisation_energies": [1.9e-16, 2.3e-16]}, "kT = 3 eV": {"value": 2.2e-15, "with_the_methods'_highest_and_lowest_ionisation_energies": [2.2e-15, 2.5e-15]}, "kT = 5 eV": {"value": 1.9e-14, "with_the_methods'_highest_and_lowest_ionisation_energies": [1.9e-14, 2e-14]}, "kT = 10 eV": {"value": 1.1e-13, "with_the_methods'_highest_and_lowest_ionisation_energies": [1.1e-13, 1.2e-13]}}, "on_G₀W₀'s_levels": {"G₀W₀_levels_[binding_eV,kinetic_eV,electrons,make-up]": [[11.4, 29.5, 2, "92% Cl 3p"], [11.7, 26.5, 4, "96% Cl 3p"], [11.8, 28.0, 2, "90% Cl 3p"], [12.3, 32.6, 2, "80% Cl 3p"], [12.5, 29.0, 2, "87% Cl 3p"], [12.7, 52.3, 4, "64% O 2p, 34% Cl 3p"], [13.3, 36.9, 2, "60% Cl 3p, 29% O 2p"], [13.4, 23.1, 2, "83% Cl 3p"], [13.4, 30.9, 2, "61% Cl 3p, 21% Ta 5d"], [14.0, 28.0, 2, "58% Cl 3p, 25% Ta 5d"], [14.3, 36.8, 2, "61% Cl 3p, 20% O 2p"], [14.4, 30.7, 2, "60% Cl 3p, 24% Ta 5d"], [14.9, 29.6, 2, "63% Cl 3p"], [16.9, 43.8, 2, "56% O 2p, 31% C 2p"], [17.8, 59.4, 2, "67% O 2p"], [18.3, 58.6, 2, "56% O 2p"], [21.7, 48.2, 2, "24% O 2p, 22% C 2p"], [24.8, 16.0, 4, "91% Cl 3s"], [25.3, 15.7, 4, "88% Cl 3s"], [31.8, 79.2, 2, "68% O 2s, 25% C 2p"], [35.0, 68.4, 2, "53% O 2s, 23% C 2s"], [48.6, 46.6, 6, "98% Ta 5p", "DFT's"], [83.2, 36.7, 2, "98% Ta 5s", "DFT's"], [284.6, 435.5, 2, "99% C 1s", "DFT's"], [524.7, 793.8, 4, "100% O 1s", "DFT's"]], "BEB_cross_section_Å²": {"12 eV": 0.142, "15 eV": 2.5, "20 eV": 7.65, "30 eV": 14.8, "50 eV": 20.8, "70 eV": 22.2, "100 eV": 21.7, "200 eV": 17.3, "500 eV": 10.2, "1000 eV": 6.2}, "its_peak": {"eV": 76, "Å²": 22.2}, "BEB_rate_coefficient_for_Maxwellian_electrons_m³_per_s": {"kT = 2 eV": 3.2e-16, "kT = 3 eV": 3.4e-15, "kT = 5 eV": 2.6e-14, "kT = 10 eV": 1.5e-13}, "agreement": "Its first level, at 11.39 eV, is within 1% of ωB97M-V's vertical ionisation energy. Its peak is 17% above that on Hartree–Fock's levels, and its rate at kT = 3 eV is 51% above theirs."}, "in_ωB97M-V": {"dipole_moment_D": 1.81, "mean_polarisability_Å³": 17.4}, "atoms_in_ωB97X-D3(BJ)_Å": "Ta 0.000 0.000 0.000; Cl 1.598 -1.601 -0.106; Cl -1.634 -1.383 -0.875; Cl -0.885 -0.040 2.084; Cl 1.521 1.661 0.527; O -1.242 1.625 -0.730; C -0.690 1.576 -1.865; O 0.217 0.714 -2.036; H -0.986 2.255 -2.669", "run_times": ["ωB97X-D3(BJ) relaxations of a neutral species, with its vibrations, and its single points in four functionals and with spin–orbit coupling, and its ions at that structure, its Hartree–Fock orbitals and its dipole in small fields, in PySCF (9 atoms): 1,345 s on 8 vCPUs (AMD EPYC).", "ωB97X-D3(BJ) single points of a neutral and its cation, with the neutral's Hartree–Fock orbitals and G0W0 levels, in PySCF (9 atoms): 103 s on 8 vCPUs (AMD EPYC)."]}